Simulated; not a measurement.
{"material": "amorphous Ta₉₅Ge₅ oxide", "nominal_atomic_percent": {"Ge": 1.44, "O": 71.22, "Ta": 27.34}, "how_its_cells_were_made": "The learned potential PET-MAD-S 1.6 cooled 6 melts of about 100 atoms (starting temperature 3900 to 4400 K) at 87 to 97 K/ps, with its pressure corrected to DFT's, to 45% of their starting temperature, and then to 300 K in a few ps. VASP, in r²SCAN+rVV10 without spin, then relaxed each glass's atoms and volume at 0 K. Springs kept the hot anions from pairing. So fast a quench leaves more disorder than a real glass has, and the composition may really crystallise or unmix.", "cell": "Number 3 of 6. One cell's values scatter about the glass's.", "atoms_in_the_cell": {"Ge": 1, "O": 72, "Ta": 28}, "structure": {"method": "A learned potential's quench, last relaxed in r²SCAN+rVV10 by our DFT code.", "cubic_cell_side_angstrom": 11.466, "positions_angstrom": {"Ge": [[4.36, 8.03, 6.87]], "O": [[3.85, 11.31, 7.33], [3.46, 6.54, 6.7], [4.21, 9.13, 5.52], [9.93, 10.15, 6.68], [9.8, 0.48, 8.73], [11.19, 8.41, 8.55], [6.71, 5.53, 3.26], [9.01, 9.61, 9.22], [4.2, 6.78, 4.17], [5.5, 5.87, 9.06], [5.32, 3.3, 10.14], [6.09, 7.67, 6.9], [10.89, 4.34, 6.8], [8.82, 7.04, 4.69], [1.12, 10.68, 7.41], [0.67, 7.69, 2.09], [6.24, 10.43, 9.44], [0.06, 10.82, 10.02], [6.97, 0.17, 3.41], [1.0, 3.62, 1.83], [3.0, 10.64, 10.19], [3.57, 3.72, 6.71], [7.86, 9.72, 5.07], [7.51, 1.25, 9.96], [8.35, 4.16, 5.01], [7.73, 7.33, 9.67], [7.33, 11.34, 7.16], [8.47, 6.68, 1.85], [5.79, 2.9, 7.65], [2.38, 1.89, 8.1], [3.48, 4.02, 0.42], [3.25, 4.36, 9.22], [6.67, 1.86, 5.38], [3.7, 8.36, 1.72], [5.8, 4.81, 5.76], [8.52, 4.03, 2.18], [1.52, 8.72, 11.27], [2.46, 5.82, 1.93], [10.08, 7.87, 11.22], [9.91, 8.8, 2.41], [7.68, 10.02, 1.26], [5.47, 0.16, 0.65], [2.49, 10.99, 1.43], [9.72, 0.09, 2.96], [6.7, 2.6, 0.83], [0.99, 1.17, 11.23], [0.04, 10.28, 1.35], [4.39, 10.78, 3.2], [9.51, 0.11, 11.4], [10.45, 5.54, 3.0], [4.89, 3.75, 2.54], [2.22, 9.24, 3.67], [4.07, 8.81, 8.39], [10.71, 5.35, 0.51], [8.59, 2.72, 7.41], [5.92, 5.35, 0.37], [0.76, 11.37, 3.58], [2.91, 1.95, 2.59], [9.98, 5.79, 9.13], [10.76, 2.86, 9.31], [10.7, 2.74, 3.47], [3.35, 6.64, 10.93], [8.8, 7.7, 7.33], [10.95, 8.85, 4.73], [9.26, 0.97, 5.34], [7.89, 5.03, 7.63], [0.5, 1.39, 5.82], [10.19, 2.54, 0.45], [2.94, 0.68, 5.06], [4.59, 1.13, 9.49], [5.92, 8.85, 2.97], [2.91, 4.38, 4.14]], "Ta": [[7.6, 0.23, 5.27], [2.4, 7.4, 0.91], [4.4, 5.09, 10.6], [8.54, 5.46, 3.68], [6.11, 10.58, 2.17], [10.2, 6.96, 1.48], [9.65, 7.59, 9.41], [1.5, 10.63, 11.36], [5.96, 1.62, 10.91], [2.87, 3.96, 2.25], [4.06, 2.89, 8.43], [9.2, 8.59, 5.7], [10.61, 3.86, 1.71], [10.76, 1.35, 10.5], [7.97, 11.16, 8.89], [10.85, 1.17, 4.31], [9.51, 10.5, 1.48], [6.48, 4.31, 1.8], [0.39, 9.31, 3.16], [9.83, 4.06, 8.12], [4.17, 8.52, 3.69], [2.74, 0.26, 3.2], [10.93, 10.24, 8.26], [6.95, 6.57, 8.17], [4.38, 10.62, 8.95], [7.14, 3.43, 6.4], [3.98, 5.11, 5.52], [2.1, 0.67, 6.73]]}}, "density": {"method": "The volume that VASP's r²SCAN+rVV10 gave after the learned potential's quench.", "known_error": "It was 4% from the measured density (root mean square) in 45 oxide glasses and dense films.", "g_per_cm3": 6.93}, "thermal_conductivity": {"method": "Calculated by the harmonic theory of Allen and Feldman, in r²SCAN+rVV10 without spin, by our plane-wave PAW DFT code. That relaxed the cell's atoms again at its volume, to 0.003 eV/Å, and found its force constants by perturbation theory, at 500 eV and Γ. They were interpolated to 4×4×4 wavevectors, with the long-ranged forces of the Born charges. A mode's diffusivity sums its couplings to the others by the heat flux, and we gave that sum's delta function a Gaussian's standard deviation of 1.1 meV, which is four spacings of the lower half of the modes. The modes have Bose–Einstein statistics, and the structure is frozen at every temperature. Anharmonicity, the long free paths of sound waves, any electrons' heat and a film's interfaces are left out.", "known_error": "It usually reads low, and it failed its check on films. For about 55 bulk oxide glasses at room temperature, it gave a median 0.8 of the measured value, and 0.65 to 1.1 for eight in ten. About a quarter of those were measured as diffusivities, which we multiplied by our own heat capacities. For 19 oxide and nitride films the median was 0.8 too, but that range was 0.5 to 1.6, and it predicted the changes between one laboratory's films no better than assuming none. In–Zn and In–Ga–Zn oxides read 0.45 to 0.75, and no oxide of Hf or Zr could be checked. Other temperatures are nearly unchecked, and the cold values can be much lower still, as Si₃N₄'s was at 100 K.", "at_300_k_w_per_m_k": 0.582, "along_x_y_and_z_at_300_k_w_per_m_k": [0.509, 0.609, 0.629], "by_temperature_w_per_m_k": {"100 K": 0.326, "150 K": 0.425, "200 K": 0.493, "250 K": 0.544, "300 K": 0.582, "400 K": 0.634, "500 K": 0.665, "600 K": 0.685}}, "dielectric_response": {"method": "Perturbation theory in r²SCAN+rVV10 by our DFT code, on a shifted 2×2×2 mesh, with the ions' part from the harmonic modes at Γ. One soft mode can dominate that part in a cell.", "known_error": "These weren't themselves checked against measurements. In 356 oxide cells both constants were a median 2% above those of a method in VASP, whose static constant erred by about 25% against measured oxides. That one was 1.6 to 1.8 times too high for five of nine films with much La or Zr, and only 0.4 to 0.6 of the four highest measured constants, those of Nb₂O₅, SrTa₂O₆, LaLuO₃ and a bismuth borate.", "electronic_dielectric_constant": 3.97, "static_dielectric_constant": 16.2, "mean_born_charges_e": {"Ge": 3.76, "O": -2.43, "Ta": 6.13}}, "run_times": ["r²SCAN+rVV10 relaxation, perturbation theory with a field and Allen–Feldman sums in our DFT code (101 atoms): 663 s on 16 vCPUs (AMD EPYC)."]}